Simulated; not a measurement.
{"formula": "NbRh2Pt6", "space_group": "C2/m", "property": "relaxed structure and formation energy", "method": {"name": "r²SCAN", "program": "dft", "known_error": "On alloys and other crystals with few anions or none in our tests, it missed measured formation enthalpies by 0.05 eV per atom and volumes by 1.5% on average. Its competing phases and elements may have used any of our builds. Put on one zero, their energies agreed within 0.13 meV per atom in nine of ten, but about one magnetic run in fifty ended in another state."}, "notes": ["A learned potential took the relaxation's first steps, and DFT finished it. No distortion of lower symmetry was looked for, except any that an order of spins or orbitals brings, so the crystal may be unstable against one.", "The values with spin–orbit coupling rest on a further run, with no atom moved and the spins started along c. All the others leave it out.", "The hull is built from a list of measured and predicted phases of these elements, in the same method. Most of those were relaxed by a learned potential and then loosely by DFT, which in a few left the potential's cell as it was.", "In our tests the cohesive energies of 22 transition metals missed by 0.4 eV per atom on average, and a compound carries its elements' errors in proportion.", "The states at the Fermi level are averaged over about 0.1 eV.", "A label such as Pt1 counts that element's sites, in the structure's order.", "The formation energy is relative to bcc Nb, fcc Rh and fcc Pt."], "caution": "Some of these results are doubtful; see the notes after them.", "structure": {"cell": {"a": 8.842, "b": 3.895, "c": 8.337, "beta": 108.64}, "sites": [["Nb", "2a", 0, 0, 0], ["Rh", "4i", 0.3413, 0, 0.7829], ["Pt", "4i", 0.004, 0, 0.6745], ["Pt", "4i", 0.3321, 0, 0.1097], ["Pt", "4i", 0.3349, 0, 0.4496]], "relaxed_in": "r²SCAN", "before_relaxation": {"source": "a calculated one from the Alexandria database", "space_group": "C2/m", "cell": {"a": 8.896, "b": 3.933, "c": 8.405, "beta": 108.54}, "sites": [["Nb", "2a", 0, 0, 0], ["Rh", "4i", 0.3403, 0, 0.7823], ["Pt", "4i", 0.0035, 0, 0.6738], ["Pt", "4i", 0.3325, 0, 0.1099], ["Pt", "4i", 0.3347, 0, 0.4491]]}}, "values": {"formation_energy_eV_per_atom": -0.343, "energy_above_hull_meV_per_atom": 62, "cohesive_energy_eV_per_atom": 6.05, "band_gap_eV": 0.0, "states_at_fermi_level_per_eV_per_atom": 1.06, "unenhanced_sommerfeld_coefficient_mJ_per_K2_per_mol_of_atoms": 2.5, "density_g_per_cm3": 17.93, "volume_Å3_per_atom": 15.12, "magnetic_order": "ferromagnetic", "kind_of_order_is_decided_in_this_method": false, "net_moment_μB_per_formula_unit": 1.02, "formation_energy_with_spin_orbit_eV_per_atom": -0.335, "band_gap_with_spin_orbit_eV": 0.0, "dimensions_of_bonding": 3, "is_polar": false, "nearest_neighbours_Å": {"Nb–Pt": 2.72, "Nb–Rh": 2.72, "Pt–Pt": 2.73}, "neighbours": {"Nb": "4 Rh at 2.72 Å and 8 Pt (2 at 2.72 and 6 at 2.78 Å) [cuboctahedron]", "Rh": "2 Nb at 2.72 Å and 10 Pt at 2.74 to 2.84 Å [cuboctahedron]", "Pt1": "1 Nb at 2.72 Å, 8 Pt at 2.73 to 2.89 Å and 3 Rh (2 at 2.74 and 1 at 2.83 Å) [cuboctahedron]", "Pt2": "5 Pt (2 at 2.73, 2 at 2.75 and 1 at 2.83 Å), 4 Rh (1 at 2.74, 1 at 2.75 and 2 at 2.80 Å) and 3 Nb at 2.78 Å [cuboctahedron]", "Pt3": "9 Pt at 2.75 to 2.84 Å and 3 Rh (1 at 2.76 and 2 at 2.84 Å) [cuboctahedron]"}, "shortest_distances_of_other_pairs_Å": {"Rh–Rh": 3.81, "Nb–Nb": 3.9}, "lowest_mixture_of_other_formulas": [{"formula": "NbPt8", "space_group": "I4/mmm", "share_of_atoms": 0.5, "formation_energy_eV_per_atom": -0.415, "structure_is_by_analogy": true}, {"formula": "NbRh4Pt4", "space_group": "I4/mmm", "share_of_atoms": 0.5, "formation_energy_eV_per_atom": -0.368, "structure_is_by_analogy": true}], "energy_above_that_mixture_meV_per_atom": 49}, "notes_on_the_results": {"notes": ["The crystal lies 62 meV per atom above another structure of this formula, one from Alexandria in space group P4_2/mnm. That structure has a formation energy of −0.405 eV per atom and 15.1 Å³ per atom, and is listed with 18 atoms in its primitive cell. On its own mesh of k-points, that structure's gap is zero in r²SCAN.", "The magnetic order is undecided, since the lowest states are too close to rank with confidence. DFT often gives a metal weak moments that the real one lacks, so this one's may not be real.", "Its states at the Fermi level have no value with spin–orbit coupling, since the ground state and the further runs with it and without it don't all have the same net moment, which may or may not be the coupling's doing.", "The moments vanish in a run with spin–orbit coupling, so the magnetic order that is given may exist only without it."]}, "run_times": {"relaxation_and_ground_state": ["The learned potential PET-MAD, first guess at the structure, which DFT may not use (9 atoms): 18 s on 4 vCPUs (AMD EPYC).", "r²SCAN single point, 6 runs (9 atoms): from 14 s (240 k-points, light settings) to 76 s (240 k-points, spin-polarised, light settings) on 4 vCPUs (Intel Xeon), summing to 4.3 min.", "r²SCAN single point, 14 runs: from 13 s (18 atoms, 120 k-points, spin-polarised, light settings) to 1.8 min (18 atoms, 150 k-points, spin-polarised, light settings) on 16 vCPUs, summing to 9.3 min.", "r²SCAN relaxation, 2 runs (9 atoms, spin-polarised): 34 s (288 k-points, 5 steps) and 59 s (675 k-points, 4 steps) on 16 vCPUs (Intel Xeon).", "r²SCAN single point (18 atoms, 120 k-points, spin-polarised, light settings): 85 s on 16 vCPUs (Intel Xeon).", "r²SCAN single point with band energies (9 atoms, 675 k-points, bands at 482 k-points, spin-polarised): 53 s on 16 vCPUs (Intel Xeon).", "r²SCAN single point with density of states (9 atoms, 144 k-points, 1,152-point k-mesh for the density of states, spin-polarised): 24 s on 16 vCPUs (Intel Xeon).", "r²SCAN+SOC single point with density of states, 2 runs (9 atoms, 144 k-points, 1,152-point k-mesh for the density of states): 56 s to 1.9 min each on 16 vCPUs.", "r²SCAN+SOC single point with density of states (9 atoms, 144 k-points, 1,152-point k-mesh for the density of states): 5.9 min on 32 vCPUs (Intel Xeon).", "Together these used 7.8 vCPU-hours."]}}